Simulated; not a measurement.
{"formula": "Ce3NdPm2N6", "space_group": "C2/m", "property": "plasma frequency and Fermi velocity", "method": {"name": "r²SCAN", "program": "Our DFT code and BoltzTraP2 26.3.1", "known_error": "In our tests on 28 metals, its plasma frequencies missed the measured ones by 13% in the median and were mostly too high, most of all in the magnets Fe and FeSn, at 1.7 and 2.6 times the measured."}, "notes": ["BoltzTraP2 interpolated the bands from 3145 irreducible k-points. The sums over the Fermi surface are at 300 K, without spin–orbit coupling. The plasma frequency is Drude's, unscreened. All electrons are taken to have one mean free path λ, which isn't calculated. Correlations that make electrons heavier are left out.", "These are the figures of the magnetic order that is given, and can change much with that order.", "Where Ce's 4f states lie at the Fermi level, their correlation can make the real velocity and plasma frequency far lower.", "The remaining notes are on the crystal's structure and ground state.", "Nd and Pm are calculated as trivalent, with their 4f electrons held in the core, so those moments and levels are left out. Their PAW files are pslibrary's, regenerated with an added f projector that was set by agreement with VASP.", "r²SCAN leaves the 4f electron of trivalent Ce at the Fermi level, which can make an insulator a metal. A partly filled 4f shell has several states in r²SCAN, and a calculation can end in one that is up to 0.1 eV per atom above the lowest.", "r²SCAN can give a metal moments that are too large, or that the real one lacks, and can choose the wrong order."], "structure": {"cell": {"a": 6.229, "b": 10.79, "c": 6.234, "beta": 109.43}, "sites": [["Ce", "2a", 0, 0, 0], ["Ce", "4g", 0, 0.3331, 0], ["Nd", "2d", 0, 0.5, 0.5], ["Pm", "4h", 0, 0.1667, 0.5], ["N", "4i", 0.2509, 0, 0.7594], ["N", "8j", 0.2458, 0.1677, 0.2404]], "relaxed_in": "r²SCAN", "starting_structure": "a calculated one from the Alexandria database"}, "values": {"plasma_frequency_eV": 2.32, "rms_fermi_velocity_1e5_m_per_s": 2.52, "resistivity_times_mean_free_path_1e-16_ohm_m2": 27.2, "lowest_plasma_frequency_eV": 1.88, "highest_plasma_frequency_eV": 2.54, "resistivity_times_mean_free_path_along_best_axis_1e-16_ohm_m2": 23.3, "resistivity_times_mean_free_path_along_worst_axis_1e-16_ohm_m2": 39.1}, "ground_state": {"method": "r²SCAN", "program": "our DFT code", "energy_above_hull_meV_per_atom": 0, "magnetic_order_without_the_4f_moments_of_Nd_and_Pm": "antiferromagnetic"}, "notes_on_the_results": {"notes": ["The plasma frequency is 2.54 eV along b, 2.48 at 3° from a and 1.88 at 3° from the normal to the ab plane, with a root mean square of 2.32. On their own k-mesh, these sums have 0.53 states per eV and atom at the Fermi level.", "The resistivity times λ is 23.3 × 10⁻¹⁶ Ω m² along b, 23.8 at 2° from a and 39.1 at 2° from the normal to the ab plane, with a harmonic mean of 27.2."]}, "run_times": {"this_property": ["Our DFT code, r²SCAN single point with band energies, 17 runs (24 atoms, 256 k-points, spin-polarised): from 82 s (bands at 160 k-points) to 7.5 min (bands at 320 k-points) on 16 vCPUs, summing to 56 min.", "BoltzTraP2, band interpolation and Boltzmann transport, 5 runs (24 atoms, 18 bands): from 5 s (72 irreducible k-points) to 75 s (3,145 irreducible k-points) on 4 vCPUs (AMD EPYC), summing to 99 s.", "Together these used 15 vCPU-hours."]}}